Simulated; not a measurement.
{"formula": "Cu2ZnSnS4", "space_group": "I-4", "property": "the gap and the moments in HISS, a hybrid with two range separations", "method": {"name": "a middle-range hybrid, starting from the crystal as relaxed in r²SCAN", "program": "dft", "run_in": "HISS", "in_general": "HISS has exact exchange only at middle range (Lucero et al., 2012). Spin–orbit coupling and zero-point motion are left out. Allowing for those, in our tests it usually beat HSE06 in main-group semiconductors above 1.5 eV (tetrahedral ones mostly within 0.3), copper and silver halides, and wide-gap ionic crystals, though there it stays too narrow. Narrower gaps were too wide, and transition-metal oxides' by up to 3 eV. The DFT code gives the levels and the moments, and our own scripts find the band edges among them.", "caveats": ["The authors of HISS fitted its three parameters partly to the band gaps of a small set of solids, and this crystal may have been among them."]}, "notes": ["The DFT code calculated the crystal as relaxed in r²SCAN, with no atom moved, in HISS, which has exact exchange only at middle range, on PBE: at most 36%, where two electrons are 0.8 Å apart, and none where they meet or are far apart."], "values": {"band_gap_by_HISS_in_eV": 1.81, "excess_of_the_least_direct_gap_over_the_band_gap_by_HISS_in_eV": 0}, "structure": {"cell": {"a": 5.414, "c": 10.823}, "sites": [["Cu", "2a", 0, 0, 0], ["Cu", "2c", 0, 0.5, 0.25], ["Zn", "2b", 0, 0, 0.5], ["Sn", "2d", 0, 0.5, 0.75], ["S", "8g", 0.2422, 0.2642, 0.3791]], "relaxed_in": "r²SCAN", "starting_structure": "a measured one from the Crystallography Open Database"}, "notes_on_the_results": {"notes": ["Band gap (HISS): 1.81 eV, direct, at Γ. r²SCAN's own gap is 0.48 eV, and direct."]}, "run_times": {"this_calculation": ["HISS single point with band energies (8 atoms, 5×5×5 k-mesh, bands at 1 k-point): 43 s on 16 vCPUs (AMD EPYC)."]}}